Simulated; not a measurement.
{"formula": "Zn2GaTaN4", "space_group": "Pmn2_1", "property": "band gap", "method": {"name": "HSE06, without phonons or spin–orbit coupling, but for the values that name the coupling", "program": "dft", "known_error": "In our tests on 150 semiconductors to which it gave 1 to 4 eV, HSE06 missed the measured gap by 0.3 eV on average, and was up to about 1 eV too narrow in ionic ones."}, "notes": ["The change that spin–orbit coupling makes to the gap is from HSE06 made self-consistent with it.", "Coordinates of k are in the reciprocal axes of the conventional cell."], "values": {"band_gap_eV": 3.86, "gap_type": "indirect", "valence_top_at": "zone-boundary point k = (0, 0.5, 0)", "conduction_bottom_at": "Γ", "least_direct_gap_eV": 3.99, "least_direct_gap_at": "Γ", "band_gap_with_spin_orbit_eV": 3.86, "least_direct_gap_with_spin_orbit_eV": 3.99}, "structure": {"cell": {"a": 6.546, "b": 5.661, "c": 5.277}, "sites": [["Zn", "4b", 0.2498, 0.1685, 0], ["Ga", "2a", 0, 0.6732, -0.0002], ["Ta", "2a", 0, 0.3335, 0.5006], ["N", "2a", 0, 0.3498, 0.134], ["N", "2a", 0, 0.6536, 0.6306], ["N", "4b", 0.2503, 0.1735, 0.6117]], "relaxed_in": "r²SCAN", "starting_structure": "a calculated one from the Alexandria database"}, "ground_state": {"method": "r²SCAN", "program": "dft", "energy_above_hull_meV_per_atom": 2, "band_gap_eV": 3.0, "band_gap_with_spin_orbit_eV": 3.0, "magnetic_order": "none"}, "run_times": {"this_property": ["HSE06 single point with band energies, 2 runs (16 atoms): 19 s (24 k-points, bands at 2 k-points) and 29 s (36 k-points, bands at 8 k-points) on 16 vCPUs (AMD EPYC).", "HSE06+SOC single point with band energies (16 atoms, 24 k-points, bands at 2 k-points): 2.3 min on 16 vCPUs (AMD EPYC).", "Together these used 49 vCPU-minutes."]}}